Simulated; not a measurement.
{"formula": "TiTaWRh", "space_group": "P4mm", "property": "plasma frequency and Fermi velocity", "method": {"name": "r²SCAN", "program": "The DFT code and BoltzTraP2 26.3.1", "known_error": "In our tests on 28 metals, its plasma frequencies missed the measured ones by 13% in the median and were mostly too high, most of all in the magnets Fe and FeSn, at 1.7 and 2.6 times the measured."}, "notes": ["BoltzTraP2 interpolated the bands from 726 irreducible k-points. The sums over the Fermi surface are at 300 K, without spin–orbit coupling. The plasma frequency is Drude's, unscreened. All electrons are taken to have one mean free path λ, which isn't calculated. Correlations that make electrons heavier are left out."], "structure": {"cell": {"a": 3.171, "c": 6.301}, "sites": [["Ti", "1a", 0, 0, 0], ["Ta", "1a", 0, 0, 0.4931], ["W", "1b", 0.5, 0.5, 0.2443], ["Rh", "1b", 0.5, 0.5, 0.7496]], "relaxed_in": "r²SCAN", "starting_structure": "a calculated one from the Alexandria database"}, "values": {"plasma_frequency_eV": 3.43, "rms_fermi_velocity_1e5_m_per_s": 3.46, "resistivity_times_mean_free_path_1e-16_ohm_m2": 16.8, "lowest_plasma_frequency_eV": 2.3, "highest_plasma_frequency_eV": 3.87, "resistivity_times_mean_free_path_along_best_axis_1e-16_ohm_m2": 13.2, "resistivity_times_mean_free_path_along_worst_axis_1e-16_ohm_m2": 37.3}, "ground_state": {"method": "r²SCAN", "program": "dft", "energy_above_hull_meV_per_atom": 56, "magnetic_order": "none"}, "notes_on_the_results": {"notes": ["The plasma frequency is 3.87 eV in the ab plane and 2.30 along c, with a root mean square of 3.43. On their own k-mesh, these sums have 0.59 states per eV and atom at the Fermi level.", "The resistivity times λ is 13.2 × 10⁻¹⁶ Ω m² in the ab plane and 37.3 along c, with a harmonic mean of 16.8."]}, "run_times": {"this_property": ["r²SCAN single point with band energies, 5 runs (4 atoms, 648 k-points): from 12 s (bands at 126 k-points) to 22 s (bands at 726 k-points) on 4 vCPUs (AMD EPYC), summing to 79 s.", "BoltzTraP2, band interpolation and Boltzmann transport, 3 runs (4 atoms, 5 bands): from 7 s (126 irreducible k-points) to 10 s (726 irreducible k-points) on 4 vCPUs (AMD EPYC), summing to 24 s.", "Together these used 6.9 vCPU-minutes."]}}